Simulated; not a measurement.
{"material": "amorphous Sc₂Sn₂O₇ on 4H-SiC", "family": "amorphous insulators on GaN and silicon carbide", "design": {"channel": "4H-SiC", "host": "Sc", "guest": "Sn", "share": 0.5, "nitrogen": 0}, "what": "one periodic stack of amorphous Sc₂Sn₂O₇ and 4H-SiC(0001), with two interfaces", "formula": "Sc18Sn18C120H24O75Si120", "method": "Quenched from the melt with the learned potential PET-MAD, and partly relaxed in r²SCAN with the channel's inner planes held. The barriers use this stack's line-up, HSE06 edges for the channel, and dielectric-dependent PBE0 edges for the vibrating glass. The channel is two mirrored halves, whose backs are capped with hydrogen and face each other across a gap.", "check_against_measurements": {"summary": "Barriers for holes were compared with 18 photoemission values from three groups, mostly of simple oxides on GaN. A change of insulator within one group's values was 0.63 eV off, against 1.03 eV for predicting no change, but among the metal oxides alone it was hardly better than predicting no change. Barriers for electrons failed the same check (1.6 eV off, no better than no change), and oxynitrides, the interface's own dipole and the other properties are unchecked.", "properties": {"barrier for holes": {"bar": "missed, with an error in a change of 0.63 eV, where 0.5 was allowed and predicting no change gives 1.03", "least_change_taken_as_resolved": "0.65 eV"}}, "failed": {"barrier for electrons": "an error in a change of 1.63 eV, against a bar of 0.50 and 1.60 for predicting no change"}}, "known_limit": "Against 12 measured cases on GaN and SiC, ten of this method's conduction edges were within about 0.8 eV, as often high as low. MgO's was about 3 eV too low, and that of an oxide of Al and Ti 1.5 eV too high. So a change in the barrier for electrons between insulators was no better than predicting none.", "caveats": ["By our own rule, a cell is partly crystallised if its cations' strongest Bragg peak is over half a perfect crystal's. Glassy ones have 0.15 to 0.4 of it, and some lie between.", "The hybrid's gaps of these glasses can miss those of real films by about 2 eV either way. Silica's is 9.9 eV against a measured 8.9 (Afanas'ev and Stesmans, 2000), and MgO's barriers on GaN are 2.3 eV for holes and 0.1 for electrons, against a measured 1.2 and 2.8 (Supardan and colleagues, 2019)."], "quench_ps": 13.8, "partly_crystallised": false, "strongest_bragg_peak_of_the_cations": 0.249, "barriers_ev": {"electrons": -0.2, "holes": 1.282}, "r2scan_gap_at_one_k_point_ev": 0.023, "largest_force_left_ev_angstrom": 0.051, "structure_from_learned_potential": {"lattice_angstrom": [[9.228, 5.328, 0.0], [-9.228, 5.328, 0.0], [0.0, 0.0, 45.669]], "sites_fractional": [["Si", 0.9991, 0.5007, 0.5988], ["Si", 0.1701, 0.8349, 0.6003], ["Si", 0.0006, 0.0029, 0.6028], ["Si", 0.1641, 0.3336, 0.6011], ["Si", 0.3345, 0.6678, 0.5997], ["Si", 0.3331, 0.1681, 0.601], ["Si", 0.4978, 0.5015, 0.6001], ["Si", 0.6651, 0.8377, 0.5987], ["Si", 0.5019, 0.0021, 0.6016], ["Si", 0.6655, 0.3374, 0.6005], ["Si", 0.8325, 0.6695, 0.6005], ["Si", 0.8329, 0.1706, 0.5993], ["C", 0.1664, 0.6671, 0.5861], ["C", 0.3352, 0.0024, 0.5868], ["C", 0.1663, 0.1674, 0.5872], ["C", 0.3317, 0.5001, 0.5863], ["C", 0.4986, 0.8361, 0.5857], ["C", 0.4986, 0.3349, 0.5864], ["C", 0.666, 0.6691, 0.5863], ["C", 0.8349, 0.0033, 0.5864], ["C", 0.6651, 0.1694, 0.5865], ["C", 0.8332, 0.5029, 0.5863], ["C", 0.0014, 0.8358, 0.5876], ["C", 0.9993, 0.3354, 0.5856], ["Si", 0.1666, 0.6667, 0.5449], ["Si", 0.3339, 0.0006, 0.5454], ["Si", 0.1664, 0.1665, 0.5457], ["Si", 0.3329, 0.4997, 0.5452], ["Si", 0.4996, 0.834, 0.5449], ["Si", 0.4994, 0.3333, 0.5452], ["Si", 0.6665, 0.6669, 0.5451], ["Si", 0.8342, 0.0007, 0.5452], ["Si", 0.6659, 0.1669, 0.5453], ["Si", 0.8332, 0.5004, 0.545], ["Si", 0.0003, 0.8341, 0.5458], ["Si", 0.0, 0.3336, 0.5448], ["C", 0.1667, 0.5, 0.5313], ["C", 0.3333, 0.8333, 0.5313], ["C", 0.1667, 1.0, 0.5313], ["C", 0.3333, 0.3333, 0.5313], ["C", 0.5, 0.6667, 0.5313], ["C", 0.5, 0.1667, 0.5313], ["C", 0.6667, 0.5, 0.5313], ["C", 0.8333, 0.8333, 0.5313], ["C", 0.6667, 1.0, 0.5313], ["C", 0.8333, 0.3333, 0.5313], ["C", 0.0, 0.6667, 0.5313], ["C", 0.0, 0.1667, 0.5313], ["Si", 0.1667, 0.5, 0.4898], ["Si", 0.3333, 0.8333, 0.4898], ["Si", 0.1667, 1.0, 0.4898], ["Si", 0.3333, 0.3333, 0.4898], ["Si", 0.5, 0.6667, 0.4898], ["Si", 0.5, 0.1667, 0.4898], ["Si", 0.6667, 0.5, 0.4898], ["Si", 0.8333, 0.8333, 0.4898], ["Si", 0.6667, 1.0, 0.4898], ["Si", 0.8333, 0.3333, 0.4898], ["Si", 0.0, 0.6667, 0.4898], ["Si", 0.0, 0.1667, 0.4898], ["C", 0.1667, 0.6667, 0.476], ["C", 0.3333, 0.0, 0.476], ["C", 0.1667, 0.1667, 0.476], ["C", 0.3333, 0.5, 0.476], ["C", 0.5, 0.8333, 0.476], ["C", 0.5, 0.3333, 0.476], ["C", 0.6667, 0.6667, 0.476], ["C", 0.8333, 0.0, 0.476], ["C", 0.6667, 0.1667, 0.476], ["C", 0.8333, 0.5, 0.476], ["C", 0.0, 0.8333, 0.476], ["C", 0.0, 0.3333, 0.476], ["Si", 0.1667, 0.6667, 0.4347], ["Si", 0.3333, 0.0, 0.4347], ["Si", 0.1667, 0.1667, 0.4347], ["Si", 0.3333, 0.5, 0.4347], ["Si", 0.5, 0.8333, 0.4347], ["Si", 0.5, 0.3333, 0.4347], ["Si", 0.6667, 0.6667, 0.4347], ["Si", 0.8333, 0.0, 0.4347], ["Si", 0.6667, 0.1667, 0.4347], ["Si", 0.8333, 0.5, 0.4347], ["Si", 0.0, 0.8333, 0.4347], ["Si", 0.0, 0.3333, 0.4347], ["C", 1.0, 0.5, 0.421], ["C", 0.1667, 0.8333, 0.421], ["C", 0.0, 0.0, 0.421], ["C", 0.1667, 0.3333, 0.421], ["C", 0.3333, 0.6667, 0.421], ["C", 0.3333, 0.1667, 0.421], ["C", 0.5, 0.5, 0.421], ["C", 0.6667, 0.8333, 0.421], ["C", 0.5, 1.0, 0.421], ["C", 0.6667, 0.3333, 0.421], ["C", 0.8333, 0.6667, 0.421], ["C", 0.8333, 0.1667, 0.421], ["Si", 1.0, 0.5, 0.3795], ["Si", 0.1667, 0.8333, 0.3795], ["Si", 0.0, 0.0, 0.3795], ["Si", 0.1667, 0.3333, 0.3795], ["Si", 0.3333, 0.6667, 0.3795], ["Si", 0.3333, 0.1667, 0.3795], ["Si", 0.5, 0.5, 0.3795], ["Si", 0.6667, 0.8333, 0.3795], ["Si", 0.5, 1.0, 0.3795], ["Si", 0.6667, 0.3333, 0.3795], ["Si", 0.8333, 0.6667, 0.3795], ["Si", 0.8333, 0.1667, 0.3795], ["C", 0.1667, 0.6667, 0.3657], ["C", 0.3333, 0.0, 0.3657], ["C", 0.1667, 0.1667, 0.3657], ["C", 0.3333, 0.5, 0.3657], ["C", 0.5, 0.8333, 0.3657], ["C", 0.5, 0.3333, 0.3657], ["C", 0.6667, 0.6667, 0.3657], ["C", 0.8333, 0.0, 0.3657], ["C", 0.6667, 0.1667, 0.3657], ["C", 0.8333, 0.5, 0.3657], ["C", 0.0, 0.8333, 0.3657], ["C", 0.0, 0.3333, 0.3657], ["H", 0.1667, 0.6667, 0.3423], ["H", 0.3333, 0.0, 0.3423], ["H", 0.1667, 0.1667, 0.3423], ["H", 0.3333, 0.5, 0.3423], ["H", 0.5, 0.8333, 0.3423], ["H", 0.5, 0.3333, 0.3423], ["H", 0.6667, 0.6667, 0.3423], ["H", 0.8333, 0.0, 0.3423], ["H", 0.6667, 0.1667, 0.3423], ["H", 0.8333, 0.5, 0.3423], ["H", 0.0, 0.8333, 0.3423], ["H", 0.0, 0.3333, 0.3423], ["Si", 0.9958, 0.5002, 0.0003], ["Si", 0.1623, 0.8323, 0.999], ["Si", 0.9961, 0.001, 0.9994], ["Si", 0.1626, 0.3333, 0.9997], ["Si", 0.3296, 0.6652, 0.9996], ["Si", 0.3289, 0.1667, 0.9993], ["Si", 0.4943, 0.5009, 0.9989], ["Si", 0.6633, 0.8333, 0.9992], ["Si", 0.4962, 0.0011, 0.9998], ["Si", 0.6641, 0.3357, 0.0003], ["Si", 0.831, 0.6669, 0.9995], ["Si", 0.827, 0.1657, 0.9993], ["C", 0.1641, 0.6681, 0.0137], ["C", 0.3294, 0.9995, 0.0133], ["C", 0.1631, 0.167, 0.0136], ["C", 0.3282, 0.4988, 0.0142], ["C", 0.4967, 0.8344, 0.0134], ["C", 0.4956, 0.3338, 0.0133], ["C", 0.6632, 0.6664, 0.0134], ["C", 0.8305, 0.0005, 0.0136], ["C", 0.6622, 0.1666, 0.0141], ["C", 0.8301, 0.5008, 0.0145], ["C", 0.9985, 0.8354, 0.0136], ["C", 0.9959, 0.3319, 0.0135], ["Si", 0.1664, 0.6672, 0.0547], ["Si", 0.3326, 0.9998, 0.0547], ["Si", 0.1661, 0.1668, 0.0548], ["Si", 0.3324, 0.4997, 0.0549], ["Si", 0.4995, 0.8336, 0.0546], ["Si", 0.4991, 0.3335, 0.0546], ["Si", 0.666, 0.6664, 0.0545], ["Si", 0.8329, 0.0, 0.0547], ["Si", 0.6659, 0.1665, 0.055], ["Si", 0.8327, 0.5002, 0.0551], ["Si", 0.9999, 0.8338, 0.0547], ["Si", 0.9994, 0.3329, 0.0547], ["C", 0.1667, 0.5, 0.0688], ["C", 0.3333, 0.8333, 0.0688], ["C", 0.1667, 1.0, 0.0688], ["C", 0.3333, 0.3333, 0.0688], ["C", 0.5, 0.6667, 0.0688], ["C", 0.5, 0.1667, 0.0688], ["C", 0.6667, 0.5, 0.0688], ["C", 0.8333, 0.8333, 0.0688], ["C", 0.6667, 1.0, 0.0688], ["C", 0.8333, 0.3333, 0.0688], ["C", 0.0, 0.6667, 0.0688], ["C", 0.0, 0.1667, 0.0688], ["Si", 0.1667, 0.5, 0.1103], ["Si", 0.3333, 0.8333, 0.1103], ["Si", 0.1667, 1.0, 0.1103], ["Si", 0.3333, 0.3333, 0.1103], ["Si", 0.5, 0.6667, 0.1103], ["Si", 0.5, 0.1667, 0.1103], ["Si", 0.6667, 0.5, 0.1103], ["Si", 0.8333, 0.8333, 0.1103], ["Si", 0.6667, 1.0, 0.1103], ["Si", 0.8333, 0.3333, 0.1103], ["Si", 0.0, 0.6667, 0.1103], ["Si", 0.0, 0.1667, 0.1103], ["C", 0.1667, 0.6667, 0.1241], ["C", 0.3333, 0.0, 0.1241], ["C", 0.1667, 0.1667, 0.1241], ["C", 0.3333, 0.5, 0.1241], ["C", 0.5, 0.8333, 0.1241], ["C", 0.5, 0.3333, 0.1241], ["C", 0.6667, 0.6667, 0.1241], ["C", 0.8333, 0.0, 0.1241], ["C", 0.6667, 0.1667, 0.1241], ["C", 0.8333, 0.5, 0.1241], ["C", 0.0, 0.8333, 0.1241], ["C", 0.0, 0.3333, 0.1241], ["Si", 0.1667, 0.6667, 0.1654], ["Si", 0.3333, 0.0, 0.1654], ["Si", 0.1667, 0.1667, 0.1654], ["Si", 0.3333, 0.5, 0.1654], ["Si", 0.5, 0.8333, 0.1654], ["Si", 0.5, 0.3333, 0.1654], ["Si", 0.6667, 0.6667, 0.1654], ["Si", 0.8333, 0.0, 0.1654], ["Si", 0.6667, 0.1667, 0.1654], ["Si", 0.8333, 0.5, 0.1654], ["Si", 0.0, 0.8333, 0.1654], ["Si", 0.0, 0.3333, 0.1654], ["C", 1.0, 0.5, 0.1791], ["C", 0.1667, 0.8333, 0.1791], ["C", 0.0, 0.0, 0.1791], ["C", 0.1667, 0.3333, 0.1791], ["C", 0.3333, 0.6667, 0.1791], ["C", 0.3333, 0.1667, 0.1791], ["C", 0.5, 0.5, 0.1791], ["C", 0.6667, 0.8333, 0.1791], ["C", 0.5, 1.0, 0.1791], ["C", 0.6667, 0.3333, 0.1791], ["C", 0.8333, 0.6667, 0.1791], ["C", 0.8333, 0.1667, 0.1791], ["Si", 1.0, 0.5, 0.2205], ["Si", 0.1667, 0.8333, 0.2205], ["Si", 0.0, 0.0, 0.2205], ["Si", 0.1667, 0.3333, 0.2205], ["Si", 0.3333, 0.6667, 0.2205], ["Si", 0.3333, 0.1667, 0.2205], ["Si", 0.5, 0.5, 0.2205], ["Si", 0.6667, 0.8333, 0.2205], ["Si", 0.5, 1.0, 0.2205], ["Si", 0.6667, 0.3333, 0.2205], ["Si", 0.8333, 0.6667, 0.2205], ["Si", 0.8333, 0.1667, 0.2205], ["C", 0.1667, 0.6667, 0.2343], ["C", 0.3333, 0.0, 0.2343], ["C", 0.1667, 0.1667, 0.2343], ["C", 0.3333, 0.5, 0.2343], ["C", 0.5, 0.8333, 0.2343], ["C", 0.5, 0.3333, 0.2343], ["C", 0.6667, 0.6667, 0.2343], ["C", 0.8333, 0.0, 0.2343], ["C", 0.6667, 0.1667, 0.2343], ["C", 0.8333, 0.5, 0.2343], ["C", 0.0, 0.8333, 0.2343], ["C", 0.0, 0.3333, 0.2343], ["H", 0.1667, 0.6667, 0.2578], ["H", 0.3333, 0.0, 0.2578], ["H", 0.1667, 0.1667, 0.2578], ["H", 0.3333, 0.5, 0.2578], ["H", 0.5, 0.8333, 0.2578], ["H", 0.5, 0.3333, 0.2578], ["H", 0.6667, 0.6667, 0.2578], ["H", 0.8333, 0.0, 0.2578], ["H", 0.6667, 0.1667, 0.2578], ["H", 0.8333, 0.5, 0.2578], ["H", 0.0, 0.8333, 0.2578], ["H", 0.0, 0.3333, 0.2578], ["O", 0.3183, 0.3303, 0.6967], ["O", 0.6606, 0.8391, 0.9643], ["Sc", 0.7784, 0.9932, 0.7278], ["Sn", 0.1128, 0.7995, 0.7148], ["Sc", 0.4551, 0.3409, 0.6669], ["O", 0.3532, 0.1626, 0.7919], ["Sn", 0.3196, 0.6899, 0.8815], ["O", 0.9955, 0.0043, 0.9633], ["Sn", 0.7473, 0.6161, 0.8865], ["Sc", 0.9989, 0.5257, 0.9246], ["Sc", 0.4888, 0.3241, 0.7627], ["Sn", 0.189, 0.6684, 0.6612], ["O", 0.8001, 0.8034, 0.9105], ["O", 0.1672, 0.4981, 0.6845], ["O", 0.6554, 0.4112, 0.7337], ["O", 0.7777, 0.8696, 0.6847], ["O", 0.8152, 0.1452, 0.7563], ["Sc", 0.2149, 0.1769, 0.82], ["O", 0.7306, 0.8052, 0.7495], ["O", 0.8234, 0.3451, 0.6869], ["O", 0.9935, 0.5009, 0.9656], ["O", 0.4818, 0.5006, 0.9639], ["O", 0.6914, 0.1891, 0.8578], ["O", 0.9489, 0.1272, 0.9069], ["Sn", 0.4993, 0.0458, 0.8777], ["O", 0.2547, 0.5784, 0.7428], ["O", 0.4961, 0.1397, 0.746], ["O", 0.6467, 0.4529, 0.8532], ["O", 0.997, 0.0012, 0.638], ["O", 0.4196, 0.1607, 0.8567], ["O", 0.9383, 0.6559, 0.9046], ["O", 0.6645, 0.3373, 0.965], ["O", 0.9053, 0.7123, 0.7295], ["O", 0.6662, 0.3542, 0.6359], ["Sc", 0.928, 0.1614, 0.7905], ["O", 0.2553, 0.6043, 0.809], ["O", 0.642, 0.0432, 0.7024], ["Sc", 0.9105, 0.9099, 0.8296], ["O", 0.661, 0.0453, 0.9072], ["O", 0.8311, 0.1776, 0.6349], ["O", 0.8455, 0.678, 0.9648], ["O", 0.4581, 0.8457, 0.7762], ["O", 0.7641, 0.738, 0.8523], ["O", 0.4971, 0.5048, 0.6358], ["Sc", 0.3802, 0.9972, 0.7746], ["O", 0.5112, 0.0038, 0.6377], ["Sn", 0.1169, 0.1665, 0.9324], ["Sn", 0.6491, 0.2318, 0.7147], ["O", 0.1619, 0.8373, 0.9626], ["O", 0.1649, 0.331, 0.9633], ["Sn", 0.9465, 0.8641, 0.7613], ["O", 0.1839, 0.5385, 0.9136], ["O", 0.3129, 0.1545, 0.9637], ["O", 0.8677, 0.7452, 0.7988], ["O", 0.5526, 0.6974, 0.8079], ["O", 0.012, 0.6516, 0.682], ["O", 0.3338, 0.8785, 0.9017], ["Sc", 0.0, 0.322, 0.6641], ["O", 0.8299, 0.3368, 0.9123], ["O", 0.1469, 0.329, 0.6359], ["Sn", 0.3228, 0.5041, 0.7113], ["O", 0.1914, 0.8343, 0.6358], ["Sn", 0.8219, 0.5041, 0.6631], ["Sc", 0.6717, 0.613, 0.7263], ["O", 0.0898, 0.0354, 0.8475], ["Sn", 0.574, 0.9036, 0.8148], ["Sc", 0.6425, 0.6851, 0.6617], ["Sn", 0.9964, 0.0054, 0.6827], ["Sc", 0.6626, 0.8609, 0.923], ["Sn", 0.3168, 0.9998, 0.9369], ["O", 0.9973, 0.5019, 0.6359], ["O", 0.3405, 0.1671, 0.6369], ["Sc", 0.676, 0.6002, 0.8171], ["O", 0.6662, 0.5262, 0.683], ["O", 0.4924, 0.0148, 0.9631], ["Sc", 0.7053, 0.015, 0.6631], ["O", 0.8118, 0.161, 0.964], ["O", 0.9222, 0.1435, 0.6866], ["O", 0.5207, 0.6489, 0.6981], ["O", 0.0171, 0.032, 0.79], ["O", 0.4916, 0.1636, 0.9143], ["O", 0.7886, 0.0128, 0.8207], ["O", 0.4643, 0.5069, 0.7531], ["Sn", 0.6724, 0.1934, 0.9395], ["O", 0.9994, 0.3617, 0.8558], ["O", 0.1589, 0.9702, 0.6876], ["Sn", 0.8594, 0.2145, 0.8825], ["Sn", 0.3903, 0.6305, 0.7764], ["O", 0.293, 0.8247, 0.6921], ["Sc", 0.5844, 0.2619, 0.8273], ["Sn", 0.1965, 0.4514, 0.8386], ["O", 0.3279, 0.3695, 0.8473], ["Sn", 0.3441, 0.5184, 0.9368], ["O", 0.3285, 0.6588, 0.9646], ["O", 0.5363, 0.0693, 0.8084], ["O", 0.4716, 0.6922, 0.9092], ["O", 0.5679, 0.4909, 0.9066], ["O", 0.1643, 0.8833, 0.7551], ["O", 0.149, 0.0048, 0.9173], ["Sc", 0.961, 0.8177, 0.9346], ["O", 0.2837, 0.3333, 0.9122], ["O", 0.1249, 0.3016, 0.8063], ["O", 0.9855, 0.013, 0.728], ["O", 0.6175, 0.4123, 0.7962], ["Sc", 0.433, 0.3344, 0.8815], ["O", 0.3368, 0.6693, 0.6352], ["O", 0.4925, 0.1922, 0.6852], ["Sc", 0.353, 0.0122, 0.6649], ["O", 0.4863, 0.8725, 0.8557], ["O", 0.8219, 0.6646, 0.6365], ["O", 0.657, 0.8431, 0.6342]]}, "structure_after_r2scan": {"lattice_angstrom": [[9.228, 5.328, 0.0], [-9.228, 5.328, 0.0], [0.0, 0.0, 45.669]], "sites_fractional": [["Si", 0.0006, 0.4991, 0.5986], ["Si", 0.1717, 0.8335, 0.6001], ["Si", 0.0026, 0.0014, 0.6027], ["Si", 0.1663, 0.3327, 0.6009], ["Si", 0.3363, 0.6663, 0.5995], ["Si", 0.335, 0.1665, 0.6009], ["Si", 0.4997, 0.5005, 0.6003], ["Si", 0.6666, 0.8352, 0.5989], ["Si", 0.5044, 0.0004, 0.6014], ["Si", 0.6672, 0.336, 0.6004], ["Si", 0.8344, 0.668, 0.6005], ["Si", 0.8349, 0.1689, 0.5993], ["C", 0.1676, 0.6654, 0.5859], ["C", 0.3366, 0.0007, 0.5868], ["C", 0.1676, 0.1658, 0.5872], ["C", 0.3334, 0.4987, 0.5862], ["C", 0.5002, 0.8341, 0.5857], ["C", 0.4997, 0.3335, 0.5865], ["C", 0.6675, 0.6674, 0.5864], ["C", 0.8358, 0.0011, 0.5866], ["C", 0.6669, 0.1681, 0.5866], ["C", 0.8344, 0.5012, 0.5862], ["C", 0.0025, 0.8341, 0.5876], ["C", 0.0006, 0.3336, 0.5856], ["Si", 0.167, 0.6666, 0.5449], ["Si", 0.3345, 0.0006, 0.5454], ["Si", 0.167, 0.1665, 0.5457], ["Si", 0.3335, 0.4997, 0.5452], ["Si", 0.5001, 0.8339, 0.5449], ["Si", 0.4998, 0.3334, 0.5453], ["Si", 0.6669, 0.6669, 0.5452], ["Si", 0.8345, 0.0005, 0.5453], ["Si", 0.6665, 0.167, 0.5453], ["Si", 0.8336, 0.5004, 0.545], ["Si", 0.0007, 0.8341, 0.5457], ["Si", 0.0004, 0.3335, 0.5448], ["C", 0.1667, 0.5, 0.5313], ["C", 0.3333, 0.8333, 0.5313], ["C", 0.1667, 1.0, 0.5313], ["C", 0.3333, 0.3333, 0.5313], ["C", 0.5, 0.6667, 0.5313], ["C", 0.5, 0.1667, 0.5313], ["C", 0.6667, 0.5, 0.5313], ["C", 0.8333, 0.8333, 0.5313], ["C", 0.6667, 1.0, 0.5313], ["C", 0.8333, 0.3333, 0.5313], ["C", 0.0, 0.6667, 0.5313], ["C", 0.0, 0.1667, 0.5313], ["Si", 0.1667, 0.5, 0.4898], ["Si", 0.3333, 0.8333, 0.4898], ["Si", 0.1667, 1.0, 0.4898], ["Si", 0.3333, 0.3333, 0.4898], ["Si", 0.5, 0.6667, 0.4898], ["Si", 0.5, 0.1667, 0.4898], ["Si", 0.6667, 0.5, 0.4898], ["Si", 0.8333, 0.8333, 0.4898], ["Si", 0.6667, 1.0, 0.4898], ["Si", 0.8333, 0.3333, 0.4898], ["Si", 0.0, 0.6667, 0.4898], ["Si", 0.0, 0.1667, 0.4898], ["C", 0.1667, 0.6667, 0.476], ["C", 0.3333, 0.0, 0.476], ["C", 0.1667, 0.1667, 0.476], ["C", 0.3333, 0.5, 0.476], ["C", 0.5, 0.8333, 0.476], ["C", 0.5, 0.3333, 0.476], ["C", 0.6667, 0.6667, 0.476], ["C", 0.8333, 0.0, 0.476], ["C", 0.6667, 0.1667, 0.476], ["C", 0.8333, 0.5, 0.476], ["C", 0.0, 0.8333, 0.476], ["C", 0.0, 0.3333, 0.476], ["Si", 0.1667, 0.6667, 0.4347], ["Si", 0.3333, 0.0, 0.4347], ["Si", 0.1667, 0.1667, 0.4347], ["Si", 0.3333, 0.5, 0.4347], ["Si", 0.5, 0.8333, 0.4347], ["Si", 0.5, 0.3333, 0.4347], ["Si", 0.6667, 0.6667, 0.4347], ["Si", 0.8333, 0.0, 0.4347], ["Si", 0.6667, 0.1667, 0.4347], ["Si", 0.8333, 0.5, 0.4347], ["Si", 0.0, 0.8333, 0.4347], ["Si", 0.0, 0.3333, 0.4347], ["C", 1.0, 0.5, 0.421], ["C", 0.1667, 0.8333, 0.421], ["C", 0.0, 0.0, 0.421], ["C", 0.1667, 0.3333, 0.421], ["C", 0.3333, 0.6667, 0.421], ["C", 0.3333, 0.1667, 0.421], ["C", 0.5, 0.5, 0.421], ["C", 0.6667, 0.8333, 0.421], ["C", 0.5, 1.0, 0.421], ["C", 0.6667, 0.3333, 0.421], ["C", 0.8333, 0.6667, 0.421], ["C", 0.8333, 0.1667, 0.421], ["Si", 1.0, 0.5, 0.3795], ["Si", 0.1667, 0.8333, 0.3795], ["Si", 0.0, 0.0, 0.3795], ["Si", 0.1667, 0.3333, 0.3795], ["Si", 0.3333, 0.6667, 0.3795], ["Si", 0.3333, 0.1667, 0.3795], ["Si", 0.5, 0.5, 0.3795], ["Si", 0.6667, 0.8333, 0.3795], ["Si", 0.5, 1.0, 0.3795], ["Si", 0.6667, 0.3333, 0.3795], ["Si", 0.8333, 0.6667, 0.3795], ["Si", 0.8333, 0.1667, 0.3795], ["C", 0.1667, 0.6667, 0.3657], ["C", 0.3333, 0.0, 0.3657], ["C", 0.1667, 0.1667, 0.3657], ["C", 0.3333, 0.5, 0.3657], ["C", 0.5, 0.8333, 0.3657], ["C", 0.5, 0.3333, 0.3657], ["C", 0.6667, 0.6667, 0.3657], ["C", 0.8333, 0.0, 0.3657], ["C", 0.6667, 0.1667, 0.3657], ["C", 0.8333, 0.5, 0.3657], ["C", 0.0, 0.8333, 0.3657], ["C", 0.0, 0.3333, 0.3657], ["H", 0.1667, 0.6667, 0.3423], ["H", 0.3333, 0.0, 0.3423], ["H", 0.1667, 0.1667, 0.3423], ["H", 0.3333, 0.5, 0.3423], ["H", 0.5, 0.8333, 0.3423], ["H", 0.5, 0.3333, 0.3423], ["H", 0.6667, 0.6667, 0.3423], ["H", 0.8333, 0.0, 0.3423], ["H", 0.6667, 0.1667, 0.3423], ["H", 0.8333, 0.5, 0.3423], ["H", 0.0, 0.8333, 0.3423], ["H", 0.0, 0.3333, 0.3423], ["Si", 0.9987, 0.4998, 0.0001], ["Si", 0.1659, 0.8318, 0.9991], ["Si", 0.999, 0.0001, 0.9993], ["Si", 0.1657, 0.333, 0.9996], ["Si", 0.3329, 0.6645, 0.9993], ["Si", 0.3314, 0.1661, 0.9991], ["Si", 0.4987, 0.5007, 0.9993], ["Si", 0.6663, 0.833, 0.9993], ["Si", 0.4992, 0.0006, 0.9999], ["Si", 0.6668, 0.335, 0.9999], ["Si", 0.8342, 0.6672, 0.9994], ["Si", 0.8306, 0.1654, 0.9996], ["C", 0.1659, 0.6663, 0.0136], ["C", 0.3316, 0.9987, 0.0133], ["C", 0.165, 0.166, 0.0134], ["C", 0.3304, 0.4977, 0.0142], ["C", 0.4982, 0.8329, 0.0133], ["C", 0.4975, 0.3321, 0.0133], ["C", 0.6653, 0.6653, 0.0136], ["C", 0.8325, 0.9991, 0.0136], ["C", 0.6643, 0.1656, 0.0141], ["C", 0.8315, 0.4995, 0.0143], ["C", 0.0005, 0.834, 0.0136], ["C", 0.9981, 0.3311, 0.0135], ["Si", 0.1672, 0.6673, 0.0547], ["Si", 0.3333, 1.0, 0.0547], ["Si", 0.1667, 0.167, 0.0547], ["Si", 0.3331, 0.4999, 0.0549], ["Si", 0.5001, 0.8337, 0.0546], ["Si", 0.4999, 0.3336, 0.0546], ["Si", 0.6669, 0.6667, 0.0546], ["Si", 0.8337, 0.0002, 0.0547], ["Si", 0.6666, 0.1668, 0.055], ["Si", 0.8333, 0.5004, 0.055], ["Si", 0.0007, 0.834, 0.0547], ["Si", 0.0001, 0.3332, 0.0547], ["C", 0.1667, 0.5, 0.0688], ["C", 0.3333, 0.8333, 0.0688], ["C", 0.1667, 1.0, 0.0688], ["C", 0.3333, 0.3333, 0.0688], ["C", 0.5, 0.6667, 0.0688], ["C", 0.5, 0.1667, 0.0688], ["C", 0.6667, 0.5, 0.0688], ["C", 0.8333, 0.8333, 0.0688], ["C", 0.6667, 1.0, 0.0688], ["C", 0.8333, 0.3333, 0.0688], ["C", 0.0, 0.6667, 0.0688], ["C", 0.0, 0.1667, 0.0688], ["Si", 0.1667, 0.5, 0.1103], ["Si", 0.3333, 0.8333, 0.1103], ["Si", 0.1667, 1.0, 0.1103], ["Si", 0.3333, 0.3333, 0.1103], ["Si", 0.5, 0.6667, 0.1103], ["Si", 0.5, 0.1667, 0.1103], ["Si", 0.6667, 0.5, 0.1103], ["Si", 0.8333, 0.8333, 0.1103], ["Si", 0.6667, 1.0, 0.1103], ["Si", 0.8333, 0.3333, 0.1103], ["Si", 0.0, 0.6667, 0.1103], ["Si", 0.0, 0.1667, 0.1103], ["C", 0.1667, 0.6667, 0.1241], ["C", 0.3333, 0.0, 0.1241], ["C", 0.1667, 0.1667, 0.1241], ["C", 0.3333, 0.5, 0.1241], ["C", 0.5, 0.8333, 0.1241], ["C", 0.5, 0.3333, 0.1241], ["C", 0.6667, 0.6667, 0.1241], ["C", 0.8333, 0.0, 0.1241], ["C", 0.6667, 0.1667, 0.1241], ["C", 0.8333, 0.5, 0.1241], ["C", 0.0, 0.8333, 0.1241], ["C", 0.0, 0.3333, 0.1241], ["Si", 0.1667, 0.6667, 0.1654], ["Si", 0.3333, 0.0, 0.1654], ["Si", 0.1667, 0.1667, 0.1654], ["Si", 0.3333, 0.5, 0.1654], ["Si", 0.5, 0.8333, 0.1654], ["Si", 0.5, 0.3333, 0.1654], ["Si", 0.6667, 0.6667, 0.1654], ["Si", 0.8333, 0.0, 0.1654], ["Si", 0.6667, 0.1667, 0.1654], ["Si", 0.8333, 0.5, 0.1654], ["Si", 0.0, 0.8333, 0.1654], ["Si", 0.0, 0.3333, 0.1654], ["C", 1.0, 0.5, 0.1791], ["C", 0.1667, 0.8333, 0.1791], ["C", 0.0, 0.0, 0.1791], ["C", 0.1667, 0.3333, 0.1791], ["C", 0.3333, 0.6667, 0.1791], ["C", 0.3333, 0.1667, 0.1791], ["C", 0.5, 0.5, 0.1791], ["C", 0.6667, 0.8333, 0.1791], ["C", 0.5, 1.0, 0.1791], ["C", 0.6667, 0.3333, 0.1791], ["C", 0.8333, 0.6667, 0.1791], ["C", 0.8333, 0.1667, 0.1791], ["Si", 1.0, 0.5, 0.2205], ["Si", 0.1667, 0.8333, 0.2205], ["Si", 0.0, 0.0, 0.2205], ["Si", 0.1667, 0.3333, 0.2205], ["Si", 0.3333, 0.6667, 0.2205], ["Si", 0.3333, 0.1667, 0.2205], ["Si", 0.5, 0.5, 0.2205], ["Si", 0.6667, 0.8333, 0.2205], ["Si", 0.5, 1.0, 0.2205], ["Si", 0.6667, 0.3333, 0.2205], ["Si", 0.8333, 0.6667, 0.2205], ["Si", 0.8333, 0.1667, 0.2205], ["C", 0.1667, 0.6667, 0.2343], ["C", 0.3333, 0.0, 0.2343], ["C", 0.1667, 0.1667, 0.2343], ["C", 0.3333, 0.5, 0.2343], ["C", 0.5, 0.8333, 0.2343], ["C", 0.5, 0.3333, 0.2343], ["C", 0.6667, 0.6667, 0.2343], ["C", 0.8333, 0.0, 0.2343], ["C", 0.6667, 0.1667, 0.2343], ["C", 0.8333, 0.5, 0.2343], ["C", 0.0, 0.8333, 0.2343], ["C", 0.0, 0.3333, 0.2343], ["H", 0.1667, 0.6667, 0.2578], ["H", 0.3333, 0.0, 0.2578], ["H", 0.1667, 0.1667, 0.2578], ["H", 0.3333, 0.5, 0.2578], ["H", 0.5, 0.8333, 0.2578], ["H", 0.5, 0.3333, 0.2578], ["H", 0.6667, 0.6667, 0.2578], ["H", 0.8333, 0.0, 0.2578], ["H", 0.6667, 0.1667, 0.2578], ["H", 0.8333, 0.5, 0.2578], ["H", 0.0, 0.8333, 0.2578], ["H", 0.0, 0.3333, 0.2578], ["O", 0.3249, 0.3265, 0.695], ["O", 0.6649, 0.8356, 0.9645], ["Sc", 0.7868, 0.9806, 0.7282], ["Sn", 0.1224, 0.7949, 0.7143], ["Sc", 0.4654, 0.3364, 0.6659], ["O", 0.3777, 0.1523, 0.7935], ["Sn", 0.3368, 0.6892, 0.8822], ["O", 0.0019, 0.0011, 0.9631], ["Sn", 0.7619, 0.6063, 0.8872], ["Sc", 0.0107, 0.5193, 0.9244], ["Sc", 0.5119, 0.3143, 0.7645], ["Sn", 0.191, 0.6647, 0.6603], ["O", 0.8107, 0.7959, 0.9101], ["O", 0.1714, 0.4978, 0.6848], ["O", 0.6678, 0.3998, 0.7333], ["O", 0.7867, 0.866, 0.6846], ["O", 0.8327, 0.1269, 0.7579], ["Sc", 0.2393, 0.1604, 0.8228], ["O", 0.743, 0.7944, 0.75], ["O", 0.8282, 0.3384, 0.6857], ["O", 0.9969, 0.4978, 0.9654], ["O", 0.4894, 0.4988, 0.9643], ["O", 0.7099, 0.178, 0.8581], ["O", 0.9645, 0.123, 0.9079], ["Sn", 0.5154, 0.0378, 0.8781], ["O", 0.2699, 0.5535, 0.7451], ["O", 0.5137, 0.129, 0.7466], ["O", 0.6615, 0.4391, 0.8548], ["O", 0.0001, 0.9985, 0.638], ["O", 0.4342, 0.1484, 0.8568], ["O", 0.9539, 0.6517, 0.9055], ["O", 0.6662, 0.3319, 0.9647], ["O", 0.9174, 0.701, 0.7301], ["O", 0.6678, 0.3515, 0.6359], ["Sc", 0.9474, 0.1443, 0.7913], ["O", 0.277, 0.5866, 0.8103], ["O", 0.6535, 0.0367, 0.7026], ["Sc", 0.9303, 0.8943, 0.8297], ["O", 0.6713, 0.0392, 0.9082], ["O", 0.8354, 0.1742, 0.6349], ["O", 0.848, 0.6762, 0.9647], ["O", 0.4744, 0.8307, 0.777], ["O", 0.7849, 0.7231, 0.8523], ["O", 0.5017, 0.5032, 0.6361], ["Sc", 0.3971, 0.9849, 0.775], ["O", 0.5153, 0.0003, 0.6374], ["Sn", 0.1334, 0.1636, 0.9335], ["Sn", 0.6553, 0.2223, 0.7135], ["O", 0.1682, 0.8347, 0.9626], ["O", 0.1712, 0.3305, 0.9631], ["Sn", 0.959, 0.8524, 0.7613], ["O", 0.1976, 0.5352, 0.9128], ["O", 0.3156, 0.1513, 0.9633], ["O", 0.8821, 0.731, 0.7985], ["O", 0.5741, 0.6892, 0.8096], ["O", 0.0164, 0.6484, 0.6815], ["O", 0.3469, 0.8731, 0.902], ["Sc", 0.0044, 0.3181, 0.664], ["O", 0.8403, 0.3305, 0.9124], ["O", 0.1514, 0.3289, 0.6357], ["Sn", 0.3278, 0.4992, 0.7093], ["O", 0.1938, 0.8312, 0.6356], ["Sn", 0.8275, 0.4998, 0.6627], ["Sc", 0.6811, 0.6013, 0.7272], ["O", 0.1107, 0.0108, 0.848], ["Sn", 0.5948, 0.8927, 0.8151], ["Sc", 0.6505, 0.6812, 0.6621], ["Sn", 0.0056, 0.0027, 0.6826], ["Sc", 0.6764, 0.8559, 0.9231], ["Sn", 0.3261, 0.9954, 0.9369], ["O", 0.9997, 0.4988, 0.6356], ["O", 0.3445, 0.1635, 0.6367], ["Sc", 0.6945, 0.5856, 0.8174], ["O", 0.6725, 0.5201, 0.6832], ["O", 0.4973, 0.0131, 0.9631], ["Sc", 0.7131, 0.0106, 0.6628], ["O", 0.8179, 0.1588, 0.9643], ["O", 0.9345, 0.1418, 0.6867], ["O", 0.5304, 0.6434, 0.6996], ["O", 0.0364, 0.0169, 0.7904], ["O", 0.5019, 0.1591, 0.9139], ["O", 0.8089, 0.0002, 0.8221], ["O", 0.496, 0.4996, 0.7573], ["Sn", 0.681, 0.1905, 0.9398], ["O", 0.0246, 0.3644, 0.8592], ["O", 0.166, 0.9646, 0.6873], ["Sn", 0.8763, 0.2094, 0.8834], ["Sn", 0.4138, 0.6177, 0.7774], ["O", 0.3, 0.8184, 0.6914], ["Sc", 0.6033, 0.2495, 0.8279], ["Sn", 0.2144, 0.4341, 0.8399], ["O", 0.3465, 0.3553, 0.8495], ["Sn", 0.3532, 0.5145, 0.9373], ["O", 0.3321, 0.6547, 0.9642], ["O", 0.5552, 0.0555, 0.8088], ["O", 0.4852, 0.6852, 0.9096], ["O", 0.5872, 0.4818, 0.9083], ["O", 0.1812, 0.8747, 0.7546], ["O", 0.1607, 0.0009, 0.9171], ["Sc", 0.9718, 0.814, 0.9349], ["O", 0.2996, 0.3301, 0.9132], ["O", 0.14, 0.2794, 0.8095], ["O", 0.9947, 0.0, 0.7278], ["O", 0.6474, 0.3988, 0.7972], ["Sc", 0.4538, 0.3227, 0.8839], ["O", 0.3392, 0.6662, 0.635], ["O", 0.4969, 0.184, 0.6851], ["Sc", 0.357, 0.0067, 0.6639], ["O", 0.503, 0.8632, 0.8563], ["O", 0.8245, 0.6605, 0.6365], ["O", 0.6597, 0.8373, 0.6345]]}, "definitions": "The barrier for holes is the channel's valence edge less the insulator's, and that for electrons is the insulator's conduction edge less the channel's. By our own rule, the glass's valence edge passes over one filled level for every 20 anions, which in oxides usually puts it 0.2 to 0.7 eV under the highest, and with nitrogen can put it further. Its conduction edge passes over up to as many empty levels that are spread over fewer than ten atoms.", "run_times": ["r²SCAN and HSE06 on the channel's crystal (8 atoms): 8 s on 16 vCPUs (Intel Xeon).", "melt, quench and vibrations of the glass with PET-MAD, 6 runs (110 atoms): 2,367 to 4,949 s each on 4 vCPUs (AMD EPYC).", "r²SCAN relaxation of the glass in the DFT code, 6 runs (110 atoms): 185 to 1,303 s each on 16 vCPUs (AMD EPYC, Intel Xeon).", "levels of the glass in the DFT code, once with HSE06 and twice with dielectric-dependent PBE0, 6 runs (110 atoms): 324 to 819 s each on 16 vCPUs (AMD EPYC, Intel Xeon).", "melt and quench of the insulator on the channel with PET-MAD, 10 runs (279 atoms): 785 to 2,337 s each on 16 vCPUs (AMD EPYC, Intel Xeon).", "r²SCAN relaxation of the stack in the DFT code, 10 runs (375 atoms): 186 to 452 s each on 16 vCPUs (AMD EPYC, Intel Xeon)."]}